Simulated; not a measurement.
{"formula": "K2GeTe5", "space_group": "I4/mcm", "property": "electric field gradients and quadrupole couplings", "method": {"name": "r²SCAN+rVV10", "program": "dft", "known_error": "In our tests on 74 crystals, 83 quadrupole couplings of various elements lay typically 10% from the measured ones, and within 25% four times in five, though small ones can be far off."}, "notes": ["The gradients are for atoms at rest. Vzz is the tensor's principal value of largest size. A coupling is the size of eQVzz/h, for the isotope's tabulated quadrupole moment Q (Stone, IAEA, INDC(NDS)-0833, 2021). A site's number counts its element's sites in the structure's order.", "Spin–orbit coupling is left out, which can move the gradients at and beside Te. In our tests it moved some heavy elements' by next to nothing, and Bi's in Bi₂Se₃ by over half."], "caution": "The crystal's structure or ground state is in some doubt; see the notes after the results.", "values": {"sites": {"K1": {"Vzz_1e21_V_per_m2": 1.45, "asymmetry": 0.0, "Vzz_axis": "along c (towards a neighbouring K)", "isotope": "39K", "quadrupole_coupling_size_MHz": 2.11, "highest_NQR_line_MHz": 1.05}, "K2": {"Vzz_1e21_V_per_m2": 0.55, "asymmetry": 0.0, "Vzz_axis": "along c (towards a neighbouring K)", "isotope": "39K", "quadrupole_coupling_size_MHz": 0.805, "highest_NQR_line_MHz": 0.402}, "Ge": {"Vzz_1e21_V_per_m2": -1.89, "asymmetry": 0.0, "isotope": "73Ge", "quadrupole_coupling_size_MHz": 8.98, "highest_NQR_line_MHz": 1.5}, "Te1": {"Vzz_1e21_V_per_m2": -95.4, "asymmetry": 0.02}, "Te2": {"Vzz_1e21_V_per_m2": -55.2, "asymmetry": 0.51}}}, "structure": {"cell": {"a": 8.397, "c": 15.171}, "sites": [["K", "4a", 0, 0, 0.25], ["K", "4c", 0, 0, 0], ["Ge", "4b", 0, 0.5, 0.25], ["Te", "4d", 0, 0.5, 0], ["Te", "16l", 0.1757, 0.6757, 0.1441]], "relaxed_in": "r²SCAN+rVV10", "starting_structure": "a calculated one, made by putting other elements into a structure from the Materials Project or the Crystallography Open Database and relaxing it with the learned potential PET-OMat"}, "ground_state": {"method": "r²SCAN+rVV10", "program": "dft", "energy_above_hull_meV_per_atom": 0, "magnetic_order": "none"}, "notes_on_the_results": {"notes": ["The remaining notes are on the crystal's structure and ground state.", "In r²SCAN+rVV10, a gap as narrow as this crystal's is often half the real one, or less."]}, "run_times": {"this_property": ["r²SCAN+rVV10 single point with electric field gradients (16 atoms, 75 k-points): 37 s on 4 vCPUs (Intel Xeon)."]}}